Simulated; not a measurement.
{"formula": "CsHSi2O5", "space_group": "Pnma", "property": "refractive index and optical absorption", "method": {"name": "r²SCAN by independent particles, moved to HSE06's gap, without excitons, local fields, phonons or spin–orbit coupling", "program": "dft", "known_error": "In our tests on 54 crystals with direct gaps over 1.2 eV, it missed the refractive index measured below the gap by 3% on average, while Abbe numbers were about a quarter too high, and absorption near the edge was often only half the measured."}, "notes": ["The onsets share the error of HSE06's gap. In our tests on 19 crystals other than halides to which it gave over 6 eV, HSE06 missed the measured gap, mostly an edge of absorption, by 0.65 eV on average, and was usually too narrow.", "The remaining notes are on the crystal's structure and ground state.", "The gap in r²SCAN is typically 20 to 30% too narrow, by our tests."], "values": {"refractive_index_at_long_wavelengths": 1.53, "electronic_permittivity": 2.34, "refractive_index_at_589_nm": 1.54, "refractive_index_at_589_nm_by_polarisation": {"along a": 1.53, "along b": 1.53, "along c": 1.56}, "birefringence_at_long_wavelengths": 0.027, "birefringence_at_589_nm": 0.028, "abbe_number": 77, "onset_of_direct_absorption_at_1_per_μm_eV": 7.38, "onset_above_band_gap_eV": 0.78, "onset_of_direct_absorption_at_10_per_μm_eV": 8.66, "direct_absorption_at_589_nm_per_μm": 0, "efficiency_of_an_ideal_solar_cell_0.5_μm_thick_by_direct_absorption_percent": 0.0}, "structure": {"cell": {"a": 4.984, "b": 8.84, "c": 12.866}, "sites": [["Cs", "4c", 0.0721, 0.25, 0.4436], ["H", "4a", 0, 0, 0], ["Si", "8d", 0.027, 0.5701, 0.1818], ["O", "4c", 0.4508, 0.25, 0.6556], ["O", "8d", 0.1036, 0.027, 0.0822], ["O", "8d", 0.221, 0.532, 0.2808]], "relaxed_in": "r²SCAN", "starting_structure": "a calculated one from the Materials Project"}, "ground_state": {"method": "r²SCAN", "program": "dft", "energy_above_hull_meV_per_atom": 0, "magnetic_order": "none"}, "notes_on_the_results": {"notes": ["Every transition is moved up by 1.06 eV, which makes the least direct gap 6.61 eV, as in HSE06. That is also its band gap, to within 0.02 eV.", "The transition across r²SCAN's least direct gap, at Γ, is weak: its Kane energy 2|p|²/m is 0.10 eV, as a mean over polarisations (0.30 along a, 0.00 along b and 0.00 along c). The first transition at that point whose mean Kane energy is 1 eV or more lies 1.62 eV higher.", "Direct absorption that is under 1 per μm, but can still matter in a thick piece, begins at the least direct gap of 6.61 eV.", "Some polarisation reaches 1 per μm at 7.18 eV, and at 7.52 eV all of them do, a spread of 0.34 eV. By axis, it is first reached at 7.31 eV along a, 7.52 eV along b and 7.18 eV along c.", "Up to 14 eV, the mean ε₂, smoothed, has a peak of 2.3 at 12.9 eV."]}, "run_times": {"this_property": ["HSE06 single point with band energies (36 atoms, 18 k-points, bands at 7 k-points): 32 s on 32 vCPUs (AMD EPYC).", "r²SCAN single point with independent-particle optics (36 atoms, 36 k-points, 125 empty bands): 15 min on 4 vCPUs (AMD EPYC).", "r²SCAN single point with independent-particle optics (36 atoms, 36 k-points, 1 k-point for the optics, 79 empty bands): 18 s on 16 vCPUs (AMD EPYC).", "Together these used 81 vCPU-minutes."]}}